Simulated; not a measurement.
{"formula": "ZrTaCu2Ge4", "space_group": "P4mm", "property": "electric field gradients and quadrupole couplings", "method": {"name": "r²SCAN", "program": "dft", "known_error": "In our tests on 74 crystals, 83 quadrupole couplings of various elements lay typically 10% from the measured ones, and within 25% four times in five, though small ones can be far off."}, "notes": ["The gradients are for atoms at rest. Vzz is the tensor's principal value of largest size. A coupling is the size of eQVzz/h, for the isotope's tabulated quadrupole moment Q (Stone, IAEA, INDC(NDS)-0833, 2021). A site's number counts its element's sites in the structure's order.", "Spin–orbit coupling is left out, which can move the gradients at and beside Ta. In our tests it moved some heavy elements' by next to nothing, and Bi's in Bi₂Se₃ by over half."], "caution": "Some of these results are doubtful; see the notes after them.", "values": {"sites": {"Zr": {"Vzz_1e21_V_per_m2": 1.29, "asymmetry": 0.0, "isotope": "91Zr", "quadrupole_coupling_size_MHz": 5.5, "highest_NQR_line_MHz": 1.65}, "Ta": {"Vzz_1e21_V_per_m2": -9.75, "asymmetry": 0.0, "isotope": "181Ta", "quadrupole_coupling_size_MHz": 747, "highest_NQR_line_MHz": 160}, "Cu": {"Vzz_1e21_V_per_m2": 1.81, "asymmetry": 0.01, "Vzz_axis": "along c", "isotope": "63Cu", "quadrupole_coupling_size_MHz": 9.63, "highest_NQR_line_MHz": 4.81}, "Ge1": {"Vzz_1e21_V_per_m2": 7.59, "asymmetry": 0.0, "isotope": "73Ge", "quadrupole_coupling_size_MHz": 36.0, "highest_NQR_line_MHz": 6.0}, "Ge2": {"Vzz_1e21_V_per_m2": 11.4, "asymmetry": 0.0, "isotope": "73Ge", "quadrupole_coupling_size_MHz": 54.3, "highest_NQR_line_MHz": 9.04}, "Ge3": {"Vzz_1e21_V_per_m2": -12.3, "asymmetry": 0.08, "isotope": "73Ge", "quadrupole_coupling_size_MHz": 58.4, "highest_NQR_line_MHz": 9.73}}}, "structure": {"cell": {"a": 3.715, "c": 9.115}, "sites": [["Zr", "1a", 0, 0, 0], ["Ta", "1b", 0.5, 0.5, 0.4646], ["Cu", "2c", 0.5, 0, 0.7272], ["Ge", "1a", 0, 0, 0.5514], ["Ge", "1b", 0.5, 0.5, 0.9048], ["Ge", "2c", 0.5, 0, 0.2398]], "relaxed_in": "r²SCAN", "starting_structure": "a calculated one from the Open Quantum Materials Database"}, "ground_state": {"method": "r²SCAN", "program": "dft", "energy_above_hull_meV_per_atom": 2, "magnetic_order": "none"}, "notes_on_the_results": {"notes": ["By Löwdin's projections, Cu's d orbitals hold 9.71 electrons, and dxy + dx²−y² − (dxz + dyz)/2 − dz² is +0.03, with z along the axis of Vzz. These counts move charge from anions to cations, so they compare only between sites with like neighbours, and to about 0.03 electron. A positive imbalance makes Vzz more positive, but uneven p orbitals, which aren't counted, often outweigh it.", "At Zr, Ta, Ge1, Ge2 and Ge3, a coarser mesh of k-points may change the gradient by up to a quarter, or by 0.04 × 10²¹ V/m² where it is small."]}, "run_times": {"this_property": ["r²SCAN single point with electric field gradients (8 atoms, 3,072 k-points): 24 s on 16 vCPUs (AMD EPYC).", "r²SCAN single point with electric field gradients (8 atoms, 1,440 k-points): 44 s on 4 vCPUs (AMD EPYC).", "r²SCAN single point (8 atoms, 726 k-points): 36 s on 4 vCPUs (AMD EPYC).", "Together these used 12 vCPU-minutes."]}}